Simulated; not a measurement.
{"formula": "Sr2Eu(BO3)2", "space_group": "C2/m", "property": "magnetic ground state among collinear orders", "method": {"name": "r²SCAN", "program": "dft", "known_error": "On compounds whose moments are Eu's in our tests, it told rightly whether a magnet has a net moment or is an antiferromagnet in 40 of 65, gave a net moment to 25 of the 51 antiferromagnets, and gave moments to all 6 that have no magnetic order. Its competing phases and elements may have used any of our builds. Put on one zero, their energies agreed within 0.13 meV per atom in nine of ten, but about one magnetic run in fifty ended in another state."}, "notes": ["The moments are spins alone, and a site's is that within a sphere whose radius is about 0.4 of its atom's shortest bond.", "The polarisation is averaged over about 0.1 eV.", "r²SCAN can make the volume of a compound of divalent Eu 5% too small.", "r²SCAN can choose the wrong magnetic order in a metal."], "caution": "Some of these results are doubtful; see the notes after them.", "values": {"magnetic_order": "ferromagnetic", "kind_of_order_is_decided_in_this_method": false, "net_moment_μB_per_formula_unit": 7.0, "magnetisation_T": 0.56, "site_moments_μB": {"Eu": 6.65}, "spin_polarisation_at_fermi_level_percent": 90, "list_of_orders": [{"order": "parallel spins", "energy_meV_per_magnetic_atom": 0}, {"order": "spins opposed in none of the Eu–Eu pairs at 5.30 Å, none at 5.39 Å, all at 6.61 Å and all at 6.70 Å", "energy_meV_per_magnetic_atom": 1.8}, {"order": "spins opposed in none of the Eu–Eu pairs at 5.30 Å, all at 5.39 Å, all at 6.61 Å and none at 6.70 Å", "energy_meV_per_magnetic_atom": 1.8}, {"order": "spins opposed in none of the Eu–Eu pairs at 5.30 Å, all at 5.39 Å, none at 6.61 Å and all at 6.70 Å", "energy_meV_per_magnetic_atom": 2.1}, {"order": "spins opposed in all of the Eu–Eu pairs at 5.30 Å, half at 5.39 Å, half at 6.61 Å and all at 6.70 Å", "energy_meV_per_magnetic_atom": 4.3}]}, "structure": {"cell": {"a": 9.384, "b": 5.296, "c": 6.699, "beta": 118.72}, "sites": [["Sr", "4i", 0.2014, 0, 0.678], ["Eu", "2a", 0, 0, 0], ["B", "4i", 0.4598, 0, 0.2613], ["O", "4i", 0.2929, 0, 0.1478], ["O", "8j", 0.0468, 0.2754, 0.316]], "relaxed_in": "r²SCAN", "starting_structure": "a calculated one from the Open Quantum Materials Database"}, "ground_state": {"method": "r²SCAN", "program": "dft", "energy_above_hull_meV_per_atom": 52}, "notes_on_the_results": {"notes": ["By their coarse meshes of k-points, the list's energies can be several meV off.", "The magnetic order is undecided, since the lowest states are too close to rank with confidence. One of them has opposed spins and no net moment, and the values are for another.", "This is the lowest state found from six collinear starts. The list's distances and energies, per Eu, are from rougher runs with fewer k-points, on the structure relaxed from parallel spins. With the full k-points, and relaxed only where that promised a gain, the best other state lies 1.9 meV per Eu higher. The list leaves out further states, from +4.5 up.", "It isn't a half-metal: the minority spin has a gap of 4.00 eV, but the Fermi level lies 0.08 eV above it. r²SCAN puts europium's filled 4f states too high, which often closes a gap, and then makes its magnetic order and spin polarisation unreliable. In that functional the crystal's electrons nearly fill whole bands, so the real one may well be a semiconductor."]}}